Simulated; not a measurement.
{"formula": "ZnVO(SeO3)2", "space_group": "P2_1/c", "property": "band gap", "method": {"name": "HSE06, without phonons or spin–orbit coupling", "program": "dft", "known_error": "In our tests on seven magnetic oxides of Ti or V, HSE06's gap was 0.9 to 2.2 eV wider than the measured one."}, "notes": ["The least direct gap is taken within one spin.", "Excitations within a partly filled d shell can absorb light far below this gap.", "Coordinates of k are in the reciprocal axes of the conventional cell.", "The remaining notes are on the crystal's structure and ground state.", "r²SCAN+U can choose the wrong magnetic order, or give one to a crystal that really has none.", "A U can give moments to a compound with one d electron that really has none, as it does the metal SrVO₃, and VO₂, whose ions really pair."], "caution": "The crystal's structure or ground state is in some doubt; see the notes after the results.", "values": {"band_gap_eV": 3.46, "gap_type": "indirect", "valence_top_at": "Γ", "conduction_bottom_at": "zone-boundary point k = (0.5, 0.5, 0)", "least_direct_gap_eV": 3.51, "least_direct_gap_at": "zone-boundary point k = (0.5, 0, 0)", "sizes_of_the_largest_moments_within_atomic_spheres_μB": {"V": 0.71, "O": 0.1}}, "structure": {"cell": {"a": 7.444, "b": 12.549, "c": 7.749, "beta": 120.95}, "sites": [["Zn", "4e", 0.2148, 0.008, 0.0108], ["V", "4e", 0.4652, 0.7457, 0.223], ["Se", "4e", 0.0343, 0.2324, 0.1072], ["Se", "4e", 0.3402, 0.0103, 0.659], ["O", "4e", 0.0297, 0.0952, 0.0731], ["O", "4e", 0.1643, 0.7264, 0.1207], ["O", "4e", 0.185, 0.0362, 0.7499], ["O", "4e", 0.2346, 0.2353, 0.572], ["O", "4e", 0.4418, 0.5953, 0.7142], ["O", "4e", 0.4689, 0.7307, 0.0174], ["O", "4e", 0.4992, 0.5926, 0.3094]], "relaxed_in": "r²SCAN+U (U = 1 eV on V)", "starting_structure": "a measured one from the Crystallography Open Database"}, "ground_state": {"method": "r²SCAN+U", "program": "dft", "energy_above_hull_meV_per_atom": 0, "band_gap_eV": 1.91, "magnetic_order": "ferrimagnetic", "kind_of_order_is_decided_in_this_method": false}, "notes_on_the_results": {"notes": ["Both edges belong to the majority spin.", "The remaining notes are on the crystal's structure and ground state.", "The magnetic order is undecided, since the lowest states are too close to rank with confidence.", "The gap depends on the order: in r²SCAN+U and on the same k-points, another state, with opposed spins and no net moment, has a gap that is 0.09 eV wider."]}, "run_times": {"this_property": ["HSE06 single point with band energies (44 atoms, 20 k-points, bands at 7 k-points, spin-polarised): 5.7 min on 32 vCPUs (AMD EPYC)."]}}